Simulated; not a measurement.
{"material": "amorphous SiO₂/largely crystalline HfO₂ with an oxide layer of 75% Ba and 25% Eu", "family": "dipole layers between amorphous silica and largely crystalline hafnia", "design": {"dopant": "Eu", "codopant": "Ba", "share": 75}, "added_cations_1e14_per_cm2": {"Ba": 5.44, "Eu": 1.81}, "method": "Learned potentials made this structure. NEP89 quenched the two films, and PET-MAD relaxed them, and then, with every mass set to 25 u, melted the middle of the stack at 5000 K, held it at 3200 K for 4.5 ps, cooled it to 1400 K in 9 ps and then to 100 K, and relaxed it. r²SCAN in VASP at 420 eV (PAW, Γ point, dipole correction) then relaxed it for up to 12 steps, towards 0.12 eV/Å. Atoms tagged 0 stayed where the potentials put them, and those tagged 2 moved as one body. A threshold shift is the vacuum step of a blank, which is the same stack with a layer of HfO₂, less this stack's. The learned potential is poor for open 4f shells, so it melted Y in place of Eu, and only the DFT relaxation tells the two apart. There Eu is trivalent, with its 4f electrons held in the core, so their levels are left out of the gap. Our DFT code has no PAW file of Eu, Gd or Yb with 4f in the core, so VASP calculated these cells. The undoped ones are our DFT code's.", "check_against_measurements": "This method missed its check: for six elements, differences between mean shifts were 0.32 V off, where 0.25 was allowed and predicting no change gives 0.44. That supports a large change's direction, and not its size. The other quantities are unchecked. No measured shift was compared for Ba. No measured shift was compared for Eu.", "limits": "There is no silicon channel, gate metal or fixed charge, and the layer was put at the interface by hand. The potentials have no explicit long-range electrostatics. PET-MAD's energies favour large dipoles more than r²SCAN's do, so it probably exaggerates differences between layers. The slab's free faces can set its gap. The melt's height is fixed by an assumed volume for each oxide, which the added thickness mostly repeats.", "note": "This is one small glass. Its step scatters from glass to glass by 0.6 to 1.2 V, depending on the layer, so only the mean of many is a prediction. A state's shares are of its weight inside VASP's PAW spheres, and another division would give other shares.", "zero_of_the_shifts": "The blank only adds HfO₂ to HfO₂, which should shift nothing, yet its vacuum step lies 0.26 ± 0.05 V from that of the stack with no layer, for an unknown cause. So the zero of these shifts is unsure by about that much, and those from the blank were mostly more negative than the measured ones.", "threshold_shift_of_all_cells_V": {"mean": -1.198, "standard_error": 0.086, "cells": 127, "mean_from_the_stack_with_no_layer": -0.934}, "r2SCAN": {"vacuum_step_hafnia_less_silica_eV": -0.375, "slab_gap_eV": 4.141, "highest_filled_state_shares": {"O": 0.94, "Si": 0.0, "Hf": 0.06, "Ba": 0.0, "Eu": 0.0}, "lowest_empty_state_shares": {"O": 0.4, "Si": 0.11, "Hf": 0.3, "Ba": 0.09, "Eu": 0.1}, "threshold_shift_V": -1.302, "largest_force_left_eV_per_angstrom": 0.055, "dopants": {"Ba": {"effective_coordination_number": 5.33, "oxygen_bond_angstrom": 2.711, "share_of_its_oxygens_on_Si": 0.46, "share_of_its_oxygens_on_Hf": 0.65}, "Eu": {"effective_coordination_number": 5.86, "oxygen_bond_angstrom": 2.334, "share_of_its_oxygens_on_Si": 0.43, "share_of_its_oxygens_on_Hf": 0.86}}, "Si_O_Si_bridges": 43, "oxygens_on_one_Si": 10, "O_O_bonds": 0}, "structure_from_the_learned_potentials": {"cell_angstrom": [10.5, 10.5, 30.0], "elements": "O O O O Si O O Si Si Si O O Si O O O O Si Si O O O O O Si Si O Si O O O O O Si Si Si O Si Si Si Si O O O O O O Si O O O O O O O O O O Si Si Si O O Si O O Si O O O Si O O O Hf O O Hf O O O Hf O O Hf O Hf Hf O O O O Hf Hf Hf O O O Hf Hf O O O O O O O Hf Hf Hf Hf O O Hf Hf O O O O Hf O O Hf Hf O Hf O Hf O O O Hf O O O O O O Hf O O O O O Ba Eu O O O O Ba O Ba Ba O Eu Ba Ba O O O", "tags": "01001011111001110110111010011010100000000111001001101010000100000110111021211212122221222112111221122222221111111222111112112112121212122222121111111111111111111", "positions_angstrom": [[6.782, 2.084, 7.653], [9.365, 7.744, 11.134], [2.41, 1.189, 8.45], [6.141, 0.869, 5.413], [4.504, 8.65, 13.324], [6.708, 7.78, 6.682], [6.253, 7.03, 16.297], [10.366, 1.964, 11.183], [10.2, 4.941, 9.904], [5.448, 6.952, 11.075], [5.574, 5.794, 12.231], [4.824, 8.987, 5.534], [7.979, 6.825, 7.1], [4.246, 3.539, 10.074], [4.793, 8.266, 11.766], [3.062, 9.339, 13.52], [10.348, 5.186, 8.335], [2.399, 0.543, 9.931], [8.373, 7.097, 10.004], [9.706, 1.882, 8.056], [1.274, 1.237, 10.878], [9.272, 9.374, 19.211], [8.648, 5.472, 10.21], [5.014, 4.557, 7.85], [4.878, 2.14, 10.771], [10.426, 5.354, 6.72], [1.465, 5.712, 6.268], [0.024, 6.867, 11.999], [2.103, 9.468, 9.539], [2.702, 5.34, 8.546], [10.289, 3.43, 10.437], [10.083, 3.88, 6.163], [9.893, 2.14, 12.688], [9.359, 0.531, 8.89], [7.016, 2.098, 6.04], [4.957, 0.007, 6.141], [5.346, 5.989, 5.592], [6.513, 0.741, 8.51], [1.21, 9.049, 8.174], [5.143, 7.518, 6.201], [9.977, 2.309, 6.509], [6.87, 7.4, 10.488], [0.62, 9.856, 14.433], [0.655, 5.902, 10.809], [9.336, 6.486, 6.224], [7.905, 10.429, 8.529], [3.742, 0.944, 10.725], [2.366, 6.455, 7.418], [0.948, 1.643, 6.174], [5.422, 2.478, 12.235], [6.076, 1.38, 9.929], [7.331, 5.355, 7.289], [5.71, 9.52, 14.034], [8.602, 1.874, 5.7], [4.609, 6.253, 9.913], [1.222, 7.476, 7.964], [6.362, 3.542, 5.64], [3.753, 7.246, 7.064], [2.174, 0.802, 6.854], [6.112, 5.433, 16.117], [5.979, 4.816, 6.57], [10.334, 9.829, 8.449], [5.356, 10.391, 7.739], [4.13, 4.898, 9.166], [1.809, 9.721, 6.826], [4.493, 7.21, 14.118], [4.691, 5.673, 13.614], [3.577, 0.885, 6.034], [9.301, 0.951, 10.445], [4.014, 2.676, 18.734], [1.572, 8.692, 13.904], [8.545, 7.534, 8.419], [7.634, 5.667, 22.76], [0.601, 7.16, 18.891], [2.382, 6.786, 23.057], [2.166, 6.439, 21.02], [9.389, 6.929, 20.984], [9.384, 1.535, 23.058], [7.444, 4.817, 16.804], [7.632, 8.194, 22.568], [7.888, 2.198, 18.466], [4.132, 4.203, 24.157], [4.124, 2.946, 22.574], [5.882, 8.159, 24.52], [2.382, 1.538, 23.058], [6.36, 4.255, 20.216], [5.884, 6.785, 23.052], [4.131, 9.452, 24.155], [2.385, 5.352, 24.587], [7.533, 2.574, 14.893], [7.982, 9.189, 16.411], [0.629, 8.193, 22.571], [7.86, 2.901, 20.391], [2.684, 7.815, 16.965], [4.476, 3.343, 20.545], [5.885, 5.351, 24.58], [0.63, 2.944, 22.576], [5.893, 1.85, 20.901], [7.809, 8.234, 20.322], [5.883, 1.536, 23.057], [9.383, 2.908, 24.528], [2.38, 8.16, 24.526], [5.882, 0.1, 24.583], [2.383, 0.102, 24.584], [4.132, 0.421, 22.765], [7.632, 2.943, 22.573], [9.383, 1.606, 20.959], [0.384, 5.777, 20.251], [7.966, 0.098, 17.938], [3.034, 4.247, 17.863], [3.777, 7.392, 20.392], [3.98, 5.185, 19.702], [6.814, 9.758, 19.452], [0.632, 9.448, 24.155], [7.633, 9.448, 24.154], [9.383, 0.098, 24.585], [0.877, 0.847, 19.107], [5.836, 7.198, 20.785], [3.967, 9.156, 16.304], [5.939, 9.051, 16.012], [4.129, 7.496, 18.439], [7.633, 0.418, 22.766], [0.691, 2.449, 20.319], [8.545, 3.022, 16.485], [9.382, 8.157, 24.523], [0.807, 9.312, 19.364], [1.411, 4.076, 19.211], [7.634, 4.202, 24.153], [5.874, 4.979, 14.567], [9.381, 5.351, 24.582], [2.542, 2.05, 20.975], [0.633, 4.2, 24.16], [2.168, 5.842, 16.896], [5.881, 2.911, 24.525], [2.571, 3.293, 16.158], [0.633, 0.417, 22.765], [0.634, 5.666, 22.766], [2.381, 2.91, 24.53], [9.384, 6.784, 23.053], [4.124, 8.196, 22.571], [9.263, 1.113, 16.572], [4.132, 5.669, 22.766], [9.567, 4.099, 20.242], [6.111, 0.302, 16.985], [8.768, 0.2, 14.02], [1.471, 5.0, 14.999], [10.125, 4.018, 15.862], [1.738, 7.507, 15.045], [4.894, 4.908, 17.037], [2.645, 9.038, 20.168], [4.899, 2.252, 14.671], [1.069, 7.99, 12.515], [9.322, 7.058, 16.86], [4.471, 0.202, 19.205], [3.358, 4.832, 13.734], [6.0, 5.874, 18.867], [8.074, 4.074, 12.789], [1.268, 1.043, 16.391], [10.048, 5.94, 13.233], [1.368, 9.192, 17.48], [7.783, 7.008, 18.834]]}, "structure_after_r2SCAN": {"cell_angstrom": [10.5, 10.5, 30.0], "elements": "O O O O Si O O Si Si Si O O Si O O O O Si Si O O O O O Si Si O Si O O O O O Si Si Si O Si Si Si Si O O O O O O Si O O O O O O O O O O Si Si Si O O Si O O Si O O O Si O O O Hf O O Hf O O O Hf O O Hf O Hf Hf O O O O Hf Hf Hf O O O Hf Hf O O O O O O O Hf Hf Hf Hf O O Hf Hf O O O O Hf O O Hf Hf O Hf O Hf O O O Hf O O O O O O Hf O O O O O Ba Eu O O O O Ba O Ba Ba O Eu Ba Ba O O O", "tags": "01001011111001110110111010011010100000000111001001101010000100000110111021211212122221222112111221122222221111111222111112112112121212122222121111111111111111111", "positions_angstrom": [[6.782, 2.084, 7.653], [9.356, 7.754, 11.091], [2.41, 1.189, 8.45], [6.141, 0.869, 5.413], [4.374, 8.694, 13.157], [6.708, 7.78, 6.682], [6.057, 7.045, 16.078], [10.343, 1.968, 11.188], [10.146, 4.92, 9.89], [5.407, 7.041, 10.949], [5.504, 5.856, 12.068], [4.824, 8.987, 5.534], [7.979, 6.825, 7.1], [4.253, 3.557, 10.079], [4.703, 8.347, 11.595], [2.963, 9.451, 13.342], [10.348, 5.186, 8.335], [2.39, 0.552, 9.941], [8.349, 7.111, 9.99], [9.706, 1.882, 8.056], [1.262, 1.264, 10.868], [9.062, 9.488, 19.005], [8.598, 5.48, 10.184], [5.014, 4.557, 7.85], [4.88, 2.151, 10.773], [10.426, 5.354, 6.72], [1.465, 5.712, 6.268], [0.022, 6.88, 11.92], [2.104, 9.477, 9.537], [2.702, 5.34, 8.546], [10.232, 3.409, 10.4], [10.083, 3.88, 6.163], [9.859, 2.183, 12.682], [9.359, 0.531, 8.89], [7.016, 2.098, 6.04], [4.957, 0.007, 6.141], [5.346, 5.989, 5.592], [6.513, 0.741, 8.51], [1.21, 9.049, 8.174], [5.143, 7.518, 6.201], [9.977, 2.309, 6.509], [6.859, 7.49, 10.442], [0.431, 9.911, 14.112], [0.622, 5.865, 10.772], [9.336, 6.486, 6.224], [7.905, 10.429, 8.529], [3.731, 0.972, 10.733], [2.366, 6.455, 7.418], [0.948, 1.643, 6.174], [5.461, 2.508, 12.213], [6.064, 1.374, 9.922], [7.331, 5.355, 7.289], [5.602, 9.508, 13.883], [8.602, 1.874, 5.7], [4.631, 6.316, 9.764], [1.222, 7.476, 7.964], [6.362, 3.542, 5.64], [3.753, 7.246, 7.064], [2.174, 0.802, 6.854], [5.916, 5.448, 15.889], [5.979, 4.816, 6.57], [10.334, 9.829, 8.449], [5.356, 10.391, 7.739], [4.13, 4.898, 9.166], [1.809, 9.721, 6.826], [4.293, 7.226, 13.891], [4.541, 5.69, 13.39], [3.577, 0.885, 6.034], [9.294, 0.935, 10.449], [3.802, 2.736, 18.47], [1.475, 8.785, 13.697], [8.545, 7.534, 8.419], [7.412, 5.787, 22.466], [0.393, 7.239, 18.623], [2.16, 6.906, 22.763], [1.942, 6.533, 20.735], [9.189, 7.03, 20.707], [9.162, 1.654, 22.764], [7.24, 4.833, 16.594], [7.41, 8.313, 22.274], [7.678, 2.244, 18.224], [3.91, 4.322, 23.863], [3.902, 3.066, 22.28], [5.66, 8.278, 24.226], [2.16, 1.657, 22.764], [6.137, 4.312, 19.96], [5.662, 6.904, 22.758], [3.91, 9.571, 23.861], [2.163, 5.472, 24.293], [7.35, 2.608, 14.726], [7.788, 9.224, 16.214], [0.407, 8.312, 22.277], [7.65, 3.0, 20.133], [2.469, 7.885, 16.774], [4.271, 3.416, 20.27], [5.664, 5.47, 24.286], [0.408, 3.063, 22.282], [5.668, 1.925, 20.629], [7.611, 8.333, 20.062], [5.661, 1.655, 22.763], [9.161, 3.027, 24.234], [2.158, 8.279, 24.232], [5.66, 0.219, 24.289], [2.162, 0.221, 24.29], [3.91, 0.54, 22.47], [7.41, 3.063, 22.278], [9.165, 1.716, 20.684], [0.168, 5.866, 19.994], [7.773, 0.156, 17.71], [2.811, 4.299, 17.63], [3.574, 7.443, 20.13], [3.743, 5.24, 19.438], [6.579, 9.8, 19.15], [0.41, 9.568, 23.861], [7.411, 9.567, 23.859], [9.161, 0.217, 24.291], [0.67, 0.921, 18.865], [5.636, 7.293, 20.526], [3.786, 9.198, 16.101], [5.752, 9.084, 15.855], [3.957, 7.559, 18.195], [7.411, 0.538, 22.472], [0.474, 2.535, 20.047], [8.361, 3.054, 16.311], [9.16, 8.276, 24.229], [0.595, 9.398, 19.118], [1.179, 4.155, 18.955], [7.412, 4.321, 23.859], [5.72, 4.995, 14.342], [9.16, 5.47, 24.288], [2.316, 2.141, 20.696], [0.411, 4.319, 23.866], [1.993, 5.913, 16.684], [5.66, 3.03, 24.231], [2.365, 3.335, 15.932], [0.411, 0.536, 22.471], [0.413, 5.785, 22.472], [2.159, 3.03, 24.236], [9.163, 6.904, 22.759], [3.902, 8.315, 22.276], [9.07, 1.15, 16.343], [3.91, 5.789, 22.471], [9.321, 4.201, 19.947], [5.929, 0.38, 16.72], [8.506, 0.234, 13.848], [1.286, 5.057, 14.736], [9.909, 4.062, 15.678], [1.614, 7.64, 14.872], [4.664, 4.904, 16.747], [2.434, 9.083, 19.868], [4.744, 2.293, 14.664], [1.132, 7.97, 12.322], [9.141, 7.066, 16.611], [4.249, 0.271, 18.983], [3.216, 4.837, 13.447], [5.815, 5.964, 18.588], [7.914, 4.072, 12.696], [1.061, 1.096, 16.107], [10.026, 6.005, 13.183], [1.162, 9.282, 17.246], [7.631, 7.12, 18.574]]}, "run_times": ["melt and quench of 2 cells with the learned potential PET-MAD, 64 runs (161 atoms): 1,944 to 5,264 s each on 4 vCPUs (AMD EPYC, Intel Xeon).", "r²SCAN relaxation in VASP, 128 runs (161 atoms): 1,142 to 6,429 s each on 16 vCPUs (AMD EPYC, Intel Xeon).", "HSE06 single point in VASP, 4 runs (161 atoms): 1,401 to 2,580 s each on 16 vCPUs (AMD EPYC)."]}